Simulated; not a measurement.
{"formula": "Ag3AsS3", "space_group": "C2/c", "property": "point defect", "of": {"defect": "As vacancy"}, "method": {"name": "r²SCAN supercell at one k-point, searched from several starting structures in PBEsol, corrected for its size, and set against HSE06's band edges", "program": "VASP 6.6.1, with our DFT code for the band edges and the permittivity, and pydefect 0.10.1 for the correction"}, "notes": ["Only the nearest neighbours are listed, so longer bonds may be left out.", "The remaining notes are on the crystal's structure and ground state.", "r²SCAN puts Cu's and Ag's filled d levels too high, so such a compound's gap is typically 0.6 to 1.1 eV too narrow, and can close."], "caution": "Some of these results are doubtful; see the notes after them.", "values": {"stable_charges": null, "transition_levels": null, "formation_energy_with_fermi_level_at_valence_band_top_eV": null, "formation_energy_with_fermi_level_in_mid_gap_eV": null}, "structure": {"cell": {"a": 12.019, "b": 6.366, "c": 16.974, "beta": 110.05}, "sites": [["Ag", "8f", 0.0639, 0.0848, 0.4386], ["Ag", "8f", 0.1377, 0.4587, 0.3651], ["Ag", "8f", 0.133, 0.0355, 0.7133], ["As", "8f", 0.1493, 0.4424, 0.0732], ["S", "8f", 0.0769, 0.3558, 0.1755], ["S", "8f", 0.1584, 0.1965, 0.5863], ["S", "8f", 0.1589, 0.1438, 0.8583]], "relaxed_in": "r²SCAN", "starting_structure": "a measured one from the Crystallography Open Database"}, "ground_state": {"method": "r²SCAN", "program": "our DFT code", "energy_above_hull_meV_per_atom": 0, "magnetic_order": "none"}, "notes_on_the_results": {"notes": ["Charges from +1 to −3 were calculated, in a supercell of 84 atoms whose images lie 11.3 Å apart. There, at one mean-value k-point, away from Γ, VASP relaxed 28 defect structures with PBEsol, and then, with r²SCAN, the best at each charge that the defect held. A relaxation stops, often at its first step in the second functional, once it is predicted to gain under 4 meV more in the first or 8 meV in the second, and that gain is counted. One that runs out of steps may have up to 50 meV left. The size correction (after Kumagai and Oba) uses a static permittivity taken as 10.1 to 13.7 by axis. In our DFT code's perturbation theory with r²SCAN a polar vibration is too near zero in frequency to fix the permittivity, and that vibration is taken as real and very soft.", "The band edges are HSE06's, by our DFT code, 2.6 eV apart. Aligned by the mean electrostatic potential, HSE06's valence-band top lies 0.45 eV below r²SCAN's, and its conduction-band bottom 0.20 eV above r²SCAN's, whose gap is 1.98 eV with the supercell's settings. Unless it is said below, a deep level stays put while those edges move, so its depth changes by that edge's shift.", "The defect's levels aren't settled, since at a charge of −1, −2 and −3 the whole cell rearranged. Started from the same rearrangement, the perfect supercell gains nothing that matters in PBEsol, so the rearrangement is the defect's own, and reaches too far for this cell.", "The study goes on without counting those runs of the defect, so none of the numbers below is settled. That leaves no calculated state at a charge of −2 and −3, though one there may be stable. It may lie far lower, so any formation energy below may be far too high, and any charge beyond those that were calculated is a guess. As the Fermi level rises through the gap, the defect's charge goes from +1 to −1. (+1/−1) lies 0.73 eV above the valence-band top and 1.90 eV below the conduction-band bottom. It takes more than one electron at once, but there the charge 0 lies 0.01 eV higher, so near that a negative U isn't shown.", "At a charge of −1, one Ag atom nearby moves 1.6 Å towards the site, and then has 3 S at 2.49 to 2.64 Å and 1 Ag at 2.96 Å, while 2 other Ag atoms move 0.8 to 1.0 Å, and two S have formed a bond of 2.12 Å. At a charge of +1, one S atom nearby moves 2.4 Å, into the empty site, and then has 2 S at 2.09 to 2.12 Å.", "Formation energy, not settled: 0.91 eV with the Fermi level in mid-gap (0.77 eV at the valence-band top and −0.40 eV at the conduction-band bottom), under the conditions of growth that favour the defect most, with a chemical potential, counted from the element at 0 K, of −0.49 eV for As, in equilibrium with solid Ag₇AsS₆ from the Materials Project and solid Ag₃AsS₄ from the Materials Project. Under the conditions that favour it least, it costs 0.41 eV more. Where the energy is below zero, the defect would form until it had moved the Fermi level.", "At a charge of +1 the defect can capture an electron from the conduction-band bottom, which frees 1.90 eV. Its luminescence isn't settled, since its levels aren't, so these numbers are only for information. The atoms then rearrange, by 35.0 amu^½ Å in mass-weighted distance, and give 1.51 eV to phonons, so the emission peaks at 0.38 eV. Of that relaxation, 0.07 eV is the correction for the cell's size, mostly for the ions' polarisation beyond it. The motion and its forces are only those within the cell. An atom moves by 1.5 Å or more, so that distance is too long if a like site lies nearer. By the forces that set off that motion, the phonons' mean energy is 8 meV, and so the Huang–Rhys factor is 191. That makes the band 0.26 eV wide at half its height in the cold, and 0.66 eV at 300 K. The two states' parabolas cross 0.02 eV up, which is the classical barrier to capture without light. Any error in HSE06's gap passes into these energies. This capture is at the level (+1/0), 0.73 eV above the valence-band top and 1.90 eV below the conduction-band bottom. That isn't among the levels above, since the state at a charge of 0 misses being stable by 0.01 eV where it comes nearest. In that state, with one unpaired electron and 62% of the atoms' spin on four S and two Ag, one Ag atom nearby moves 1.7 Å towards the site, and then has 3 S at 2.45 to 2.54 Å, and two S have formed a bond of 2.07 Å.", "At a charge of +1, 0, −1, −2 and −3 at least one starting structure didn't settle, or rearranged the whole cell, and is left out. At a charge of −1 or above, the vacancy's holes can bond the anions around it in many ways. So further starting structures brought those anions together, or moved one towards the empty site. The most promising new structures, if any, were also relaxed in r²SCAN, and count where it finds them clearly lower. A still lower one isn't ruled out. Not every starting structure settled in the search for a distortion that traps a hole at a charge of −1, so a lower state at a charge of 0 may have been missed.", "These further numbers aren't settled. States at a charge of −1, −2 and −3 aren't counted, since the whole cell rearranged. If they are counted, then by r²SCAN's own states, at +1, 0, −1, −2 and −3, (+1/−1) lies 0.71 eV above the valence-band top, (−1/−2) lies 1.29 eV above the valence-band top and (−2/−3) lies 1.17 eV below the conduction-band bottom. The formation energy in mid-gap is then 0.84 eV, under the conditions of growth that favour the defect most. At a charge of 0 the search for a trapped hole found one that is bound by 0.68 eV, but without the hole that structure relaxes in PBEsol to 0.57 eV below the counted one at −1. The distortion that traps the hole costs 0.31 eV, so that its light would peak at 1.63 eV."], "on_the_method": {"known_error": "This sort of defect wasn't checked systematically, but donors' levels deeper than 0.1 eV were 0.4 eV from measured ones on average, and anion vacancies' 0.6 eV; formation energies were 0.5 eV off for Schottky and Frenkel pairs, nearly all in halides, and a like calculation of neutral oxygen vacancies was 0.8 eV off."}}, "run_times": {"this_property": ["Our DFT code, r²SCAN single point (28 atoms, 15 k-points): 25 s on 4 vCPUs (Intel Xeon).", "Our DFT code, HSE06 single point with band energies (28 atoms, 15 k-points, bands at 5 k-points): 6.8 min on 16 vCPUs (AMD EPYC).", "Our DFT code, r²SCAN single point with band energies (28 atoms, 50 k-points, bands at 4 k-points): 12 s on 16 vCPUs (AMD EPYC).", "Our DFT code, r²SCAN DFPT Γ-point phonons, permittivity and Born charges with their ground state (28 atoms, 36 k-points, further k-points of its own for the field's response): 3.5 min on 16 vCPUs (AMD EPYC).", "pydefect, finite-size charge corrections, 38 runs: 1 to 8 s each on 4 vCPUs, summing to 92 s.", "Its runs, timed or not, include those on the perfect crystal, and any on an element, but not those behind its hull of competing phases."]}}